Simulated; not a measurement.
{"formula": "PbS", "space_group": "Fm-3m", "property": "point defect", "of": {"defect": "interstitial H"}, "method": {"name": "r²SCAN+rVV10 supercell at one k-point, searched from several starting structures in PBEsol, corrected for its size, and set against HSE06's band edges, with the energies of the states that are stable or nearly so from a larger supercell of 128 atoms", "program": "VASP 6.6.1, with our DFT code for the band edges and the permittivity, and pydefect 0.10.1 for the correction", "known_error": "Hydrogen's levels were 0.07 eV from measured ones on average in eight semiconductors; formation energies were 0.5 eV off for Schottky and Frenkel pairs, nearly all in halides, and a like calculation of neutral oxygen vacancies was 0.8 eV off; those tests had no larger supercell."}, "notes": ["Charges from +1 to −1 were calculated, in a supercell of 54 atoms whose images lie 12.6 Å apart. There, at one mean-value k-point, away from Γ, VASP relaxed ten defect structures with PBEsol, and then, with r²SCAN+rVV10, the best at each charge that the defect held. A relaxation stops, often at its first step in the second functional, once it is predicted to gain under 4 meV more in the first or 8 meV in the second, and that gain is counted. One that runs out of steps may have up to 50 meV left. The size correction (after Kumagai and Oba) uses a static permittivity of over 200.", "H₂ is taken as no richer than at 1000 K and 1 bar, and all else is at 0 K. Steam and hydrogen's other gaseous compounds are counted only as solids at 0 K, so in a crystal that hydrogen reduces easily the true formation energy is higher.", "Only the nearest neighbours are listed, so longer bonds may be left out.", "The remaining notes are on the crystal's structure and ground state.", "The ground state's two gaps alone don't show whether spin–orbit coupling has inverted the bands.", "Without spin–orbit coupling, the gap in r²SCAN+rVV10 of a compound of Pb, Bi or Po can be far wider than the real one, as it is in PbTe and Bi₂Te₃.", "With spin–orbit coupling a gap in r²SCAN+rVV10 is usually too narrow, unless the bands are inverted, so it needn't be nearer the real one than the gap without."], "structure": {"cell": {"a": 5.941}, "sites": [["Pb", "4a", 0, 0, 0], ["S", "4b", 0.5, 0.5, 0.5]], "relaxed_in": "r²SCAN+rVV10", "starting_structure": "a measured one from the Crystallography Open Database"}, "values": {"host_band_gap_eV": 0.81, "stable_charges": [1, -1], "transition_levels": [{"charges": "+1/-1", "above_valence_band_eV": 0.69, "below_conduction_band_eV": 0.12}], "formation_energy_with_fermi_level_at_valence_band_top_eV": {"+1": 1.17, "-1": 2.55}, "formation_energy_with_fermi_level_in_mid_gap_eV": 1.57, "growth_for_these_energies": {"favours_the_defect": "most", "chemical_potentials_from_elements_at_0_K_eV": {"H": -0.71}, "in_equilibrium_with": ["H₂ gas at 1000 K and 1 bar"]}}, "ground_state": {"method": "r²SCAN+rVV10", "program": "our DFT code", "energy_above_hull_meV_per_atom": 0, "magnetic_order": "none"}, "notes_on_the_results": {"notes": ["Aligned by the mean electrostatic potential, HSE06's valence-band top lies 0.16 eV below r²SCAN+rVV10's, and its conduction-band bottom 0.06 eV above r²SCAN+rVV10's, whose gap is 0.59 eV with the supercell's settings. These values leave out spin–orbit coupling, which narrows the ground state's gap by 0.48 eV. Unless it is said below, a deep level stays put while those edges move, so its depth changes by that edge's shift.", "With r²SCAN+rVV10, VASP also relaxed the states that are stable or nearly so in a larger supercell, of 128 atoms whose images lie 16.8 Å apart, and corrected them likewise. That changed their energies by +0.03 eV at +1 and +0.10 eV at −1. The results include those changes, while the structures and any other state's energy are the first cell's. Counting from the valence-band top, the first cell alone gave (+1/−1) at 0.66 eV.", "The level (+1/−1) takes more than one electron at once (negative U), and there the charge 0 lies 0.12 eV higher by a hydrogen-like estimate.", "At a charge of +1, it has 1 S at 1.36 Å. At a charge of −1, it has 4 Pb at 2.25 to 2.49 Å."]}, "run_times": {"this_property": ["Our DFT code, r²SCAN single point, 2 runs (2 atoms): 3 s (6×6×6 k-mesh) and 3 s (9×9×9 k-mesh) on 4 vCPUs.", "Our DFT code, r²SCAN single point with band energies, 3 runs (2 atoms): from 2 s (432 k-points, bands at 12 k-points) to 4 s (7×7×7 k-mesh, bands at 4 k-points) on 4 vCPUs (AMD EPYC), summing to 10 s.", "Our DFT code, HSE06 single point with band energies (2 atoms, 7×7×7 k-mesh, bands at 1 k-point): 10 s on 16 vCPUs (AMD EPYC).", "Our DFT code, r²SCAN DFPT Γ-point phonons, permittivity and Born charges with their ground state (2 atoms, 9×9×9 k-mesh, 9×9×9 k-mesh for the density and further k-points of its own for the field's response): 24 s on 4 vCPUs (AMD EPYC).", "Our DFT code, r²SCAN DFPT Γ-point phonons with their ground state (2 atoms, 14×14×14 k-mesh): 8 s on 16 vCPUs (AMD EPYC).", "pydefect, finite-size charge corrections, 12 runs: 1 to 2 s each on 4 vCPUs, summing to 23 s.", "Its runs, timed or not, include those on the perfect crystal, and any on an element, but not those behind its hull of competing phases."]}}